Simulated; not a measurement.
{"subject": "Diffusion of one Ir adatom on Co(0001) under 1.5% of biaxial compression", "series": ["Adatoms on Co(0001) under 1.5% of biaxial compression, in which the adatom changes", "Ir adatoms on Co(0001), under strain, in which the biaxial strain changes"], "substrate": "The cell has Co₆₄ and one adatom, in 9.91 × 9.91 Å at 60°, and is 22.0 Å high. It was cut from the hcp crystal (a = 2.516 Å in RPBE, and r²SCAN+rVV10's c/a of 1.626), with close-packed rows along x, and its lowest 32 atoms are held. In RPBE the slab's moments of over 0.3 μB are all parallel. The clean slab was relaxed in each semilocal method, also from one random shake, which found nothing lower by over 0.02 eV. No other reconstruction was tried, whatever the real face does.", "method": {"RPBE": "Plane-wave PAW in the DFT code, with a cutoff of 420 eV (the middle of a smooth one), 3 × 3 k-points centred on Γ, Gaussian smearing of 0.15 eV extrapolated to zero, and a dipole correction. Spin is collinear, with a free moment. Each site and saddle is converged to 0.03 eV/Å on DFT's own forces, and each saddle's DFT curvature along its path is negative or nearly zero, unless a doubt says otherwise. Forces had an SCF tolerance of 1e-6 eV an atom, which is looser than the default. Each energy had the default, and the program's search for lower electronic states. In a magnetic slab that search keeps the order of the slab's moments.", "r²SCAN+rVV10": "Converged in the same way at its own lattice constant (-2.1%), with a cutoff of 570 eV. Its points began at RPBE's, and it had no search of its own for other sites or paths.", "search": "The learned potential PET-OMat-S v1.0.0, corrected to this case's 12 RPBE points, proposed the structures. From 6 unlike places it found 2 sites and traced 2 paths between sites, and 4 exchanges with one surface atom, of which DFT followed the lowest if it came within about 0.6 eV of the hops. Every energy here is DFT's, but which sites a saddle joins, and the stability of each point in other directions, rest on that corrected potential. An exchange that DFT didn't follow can still end far below the adatom's lowest site.", "left_out": "The energies have no zero-point or thermal part, and no spin–orbit coupling. The cell is neutral, and the surface has no defects but those named."}, "known_errors": ["No measurement on a strained, capped, alloyed or partly covered metal was compared. Against 87 measured barriers on flat faces, mostly of metals, r²SCAN+rVV10's median error is 26% (0.08 eV), more often too high than too low, which misses our mark of 20%. Between cases that share an adatom or a substrate and differ by over 0.1 eV, it has the right order in 169 of 186 pairs, with a mean error of 47% of the mean difference. The measurements have errors too, and those of different laboratories sometimes differ severalfold. On the 67 that all three have, the median errors are 25% in r²SCAN+rVV10, 26% in PBEsol and 19% in RPBE.", "Against 26 measured adsorption energies of metal atoms, nearly all on metals, r²SCAN+rVV10's median error is 26% (0.53 eV; always guessing the measured median gives 15%), and it binds too strongly in 21. That misses our mark of 10%.", "A harder search from other starts, begun on another potential, was made for 24 random cases of this sort. It changed none of 31 barriers by over 0.03 eV, and 2 more had a value in only one of the searches. Rearranged structures are only met by chance, and it met one over 0.1 eV below the usual search's lowest in 1 of those cases. In one its lowest site was 1.6 eV (20%) higher.", "In 15 random cases on flat metals, two more layers with a finer k-mesh and more vacuum changed barriers by a mean of 0.01 eV (2% of their mean size) and at most 0.03 eV, and adsorption energies by a mean of 0.04 eV (1% or less of their mean size) and at most 0.14 eV. In 1 case the larger cell gave no barrier. In one more the two cells' lowest sites were unlike structures, 2.8 eV apart.", "In 11 random cases on flat metals, a wider cell changed barriers by a mean of 0.01 eV (3% of their mean size) and at most 0.07 eV, and adsorption energies by a mean of 0.04 eV (1% of their mean size) and at most 0.11 eV. In one more the two cells' lowest sites were unlike structures, 1.1 eV apart."], "meanings": "An adsorption energy is from the clean slab and the free atom, and is negative where the atom binds. A barrier for hopping is the highest saddle on the lowest route that was found from the adatom's lowest site to a copy of it, less that site's energy. A structure counts as rearranged, and not as a site, if an atom of the slab has left its place, or if the adatom lies over 2 Å below where it would touch the slab from above (by covalent radii).", "energies_eV": {"barrier for hopping, in the easiest direction": {"RPBE": 0.141, "r²SCAN+rVV10": 0.04}, "adsorption energy": {"RPBE": -4.916, "r²SCAN+rVV10": -5.779}}, "rates_per_second": {"about": "At 25, 100, 250 and 400 °C, for crossing one copy of that saddle from the site that its barrier counts from, by transition-state theory with no tunnelling or recrossing. Every method takes RPBE's prefactors, which treat the adatom alone, on a held slab, as a quantum harmonic oscillator. The prefactors haven't been checked against measurements, and an error of 0.1 eV in a barrier changes a rate 49-fold at 25 °C and 5.6-fold at 400 °C.", "hopping, in the easiest direction": {"prefactor": "1.8e12, 1.8e12, 1.8e12, 1.8e12 (from vibrations of 2.2, 2.2 and 4.7 THz at the site, and 2.7 and 4.7 THz across the saddle)", "RPBE": "7.6e9, 2.3e10, 8.0e10, 1.6e11", "r²SCAN+rVV10": "3.9e11, 5.3e11, 7.5e11, 9.2e11"}}, "routes_in_RPBE": {"barrier for hopping, in the easiest direction": "Routes of this height span the whole plane. On the corrected potential one of them has 2 moves, of 1.4 and 1.4 Å, and advances by (2.5, 0.0) Å."}, "sites_and_saddles_in_RPBE": {"lowest site": {"place": "an hcp hollow (above an atom of the second layer)", "nearest_neighbours_A": "3 Co at 2.35", "height_over_the_clean_slab's_outermost_atom_A": 1.86, "most_displaced_atom_of_the_slab": "Co, by 0.10 Å", "adatom's_Bader_charge_e": -0.43, "adatom's_Hirshfeld_moment_muB_along_the_top_layer's": 1.44, "change_in_the_work_function_eV": -0.32, "atoms_around_the_adatom_A": "Ir 0.00 0.00 0.00; Co -1.31 -0.76 -1.80; Co 0.00 1.51 -1.80; Co 1.31 -0.76 -1.80; Co -2.48 1.43 -1.84; Co 2.48 1.43 -1.84; Co 0.00 -2.86 -1.84; Co 0.00 0.00 -3.82"}, "saddle of the hop": {"energy_over_the_lowest_site_eV": 0.141, "place": "0.2 Å from a bridge", "nearest_neighbours_A": "2 Co at 2.32, 1 Co at 2.53", "height_over_the_clean_slab's_outermost_atom_A": 1.85, "most_displaced_atom_of_the_slab": "Co, by 0.18 Å", "adatom's_Bader_charge_e": -0.45, "adatom's_Hirshfeld_moment_muB_along_the_top_layer's": 1.44, "change_in_the_work_function_eV": -0.32, "adatom's_rough_share_of_the_motion_along_the_path": 0.84, "atoms_around_the_adatom_A": "Ir 0.00 0.00 0.00; Co 0.88 1.06 -1.87; Co -0.48 -1.29 -1.87; Co -1.64 0.95 -1.67; Co 2.02 -1.17 -1.73; Co -0.43 3.13 -1.85; Co -2.93 -1.19 -1.85; Co 3.31 0.97 -1.86; Co 0.82 -3.35 -1.86; Co 0.81 -0.47 -3.82; Co 2.06 3.13 -1.87; Co -1.68 -3.35 -1.87; Co -0.44 1.67 -3.82; Co -1.67 -0.46 -3.82"}, "other site 1": {"energy_over_the_lowest_site_eV": 0.102, "place": "an fcc hollow (above no atom of the second layer)", "nearest_neighbours_A": "3 Co at 2.36", "height_over_the_clean_slab's_outermost_atom_A": 1.89, "most_displaced_atom_of_the_slab": "Co, by 0.10 Å", "adatom's_Bader_charge_e": -0.44, "adatom's_Hirshfeld_moment_muB_along_the_top_layer's": 1.47, "change_in_the_work_function_eV": -0.34, "atoms_around_the_adatom_A": "Ir 0.00 0.00 0.00; Co 1.30 0.75 -1.83; Co 0.00 -1.50 -1.82; Co -1.30 0.75 -1.82; Co 2.48 -1.43 -1.87; Co 0.00 2.87 -1.87; Co -2.49 -1.43 -1.87; Co 0.00 1.43 -3.86; Co 1.23 -0.71 -3.86; Co -1.24 -0.71 -3.86"}}, "clean_surface": {"work_function_eV": {"RPBE": 4.82, "r²SCAN+rVV10": 5.18}, "top_layer's_d_band_centre_from_the_Fermi_level_eV": {"RPBE": {"Co": -1.39}}, "largest_Hirshfeld_moment_of_an_atom_muB": {"RPBE": 1.73, "r²SCAN+rVV10": 1.85}}, "free_atom": {"moment_muB": {"RPBE": 3.0, "r²SCAN+rVV10": 3.0}}, "run_times": ["r²SCAN+rVV10 relaxation of a bulk metal in the DFT code (2 atoms): 14 s on 8 vCPUs (AMD EPYC).", "r²SCAN+rVV10 relaxation of a clean slab (64 atoms): 323 s on 16 vCPUs (AMD EPYC).", "RPBE relaxation of a bulk metal in the DFT code (2 atoms): 13 s on 8 vCPUs (AMD EPYC).", "RPBE relaxation of a clean slab, 2 runs (64 atoms): 67 to 298 s each on 16 vCPUs (Intel Xeon).", "search for sites and paths on the learned potential PET-OMat-S v1.0.0 (65 atoms): 85 s on 8 vCPUs (Intel Xeon).", "RPBE single points that steer the search in the DFT code, 3 runs (65 atoms): 54 to 204 s each on 16 vCPUs (AMD EPYC, AMD EPYC 9755).", "search for sites and paths on the learned potential PET-OMat-S v1.0.0, corrected to the DFT points so far, 2 runs (65 atoms): 89 to 164 s each on 8 vCPUs (AMD EPYC, Intel Xeon).", "RPBE points that settle a minimum, and its search for lower states, in the DFT code, 2 runs (65 atoms): 244 to 588 s each on 16 vCPUs (AMD EPYC, Intel Xeon).", "RPBE points that settle a saddle, and its search for lower states, in the DFT code (65 atoms): 433 s on 16 vCPUs (AMD EPYC 9755).", "RPBE single point of a clean slab, with the search for lower states, in the DFT code (64 atoms): 170 s on 16 vCPUs (AMD EPYC).", "RPBE states of a free atom in the DFT code (1 atoms): 49 s on 8 vCPUs (AMD EPYC).", "RPBE single points for the adatom's vibrations in the DFT code, 2 runs (65 atoms): 198 to 218 s each on 16 vCPUs (AMD EPYC).", "r²SCAN+rVV10 single point of a clean slab, with the search for lower states, in the DFT code (64 atoms): 535 s on 16 vCPUs (Intel Xeon).", "r²SCAN+rVV10 states of a free atom in the DFT code (1 atoms): 242 s on 8 vCPUs (AMD EPYC).", "r²SCAN+rVV10 points that settle a minimum, and its search for lower states, in the DFT code, 2 runs (65 atoms): 451 to 868 s each on 16 vCPUs (AMD EPYC).", "r²SCAN+rVV10 points that settle a saddle, and its search for lower states, in the DFT code (65 atoms): 1,162 s on 16 vCPUs (Intel Xeon)."]}